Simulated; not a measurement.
{"formula": "SmTbEr2N4", "space_group": "P2/m", "property": "effective masses", "method": {"name": "r²SCAN without spin–orbit coupling or phonons, as the bare bands' conductivity masses, averaged over each edge's carriers at 300 K", "program": "Our DFT code and BoltzTraP2 26.3.1"}, "notes": ["A carrier's mass is the harmonic mean over directions.", "The distance to the next band is the least at one k-point, among the states within 0.1 eV of the edge.", "Real 4f levels, which are left out, can lie within the gap, and then take the place of a band edge.", "Coordinates of k are in the reciprocal axes of the conventional cell.", "The remaining notes are on the crystal's structure and ground state.", "Sm, Tb and Er are calculated as trivalent, with their 4f electrons held in the core, so those moments and levels are left out. Their PAW files are pslibrary's, regenerated with an added f projector that was set by agreement with VASP.", "Sm's empty 4f level may really lie below the conduction band, and narrow the gap."], "caution": "Some of these results are doubtful; see the notes after them.", "structure": {"cell": {"a": 6.007, "b": 3.468, "c": 6.01, "beta": 109.46}, "sites": [["Sm", "1a", 0, 0, 0], ["Tb", "1e", 0.5, 0.5, 0], ["Er", "1f", 0, 0.5, 0.5], ["Er", "1g", 0.5, 0, 0.5], ["N", "2m", 0.2503, 0, 0.7436], ["N", "2n", 0.2553, 0.5, 0.2584]], "relaxed_in": "r²SCAN", "starting_structure": "a calculated one from the Alexandria database"}, "values": {"electron_mass_mₑ": 0.18, "electron_masses_by_direction_mₑ": {"at 6° from [101]": 0.19, "across that direction": 0.18}, "electron_density_of_states_mass_mₑ": 0.45, "effective_density_of_conduction_states_at_300_K_per_cm3": 7.6e+18, "conduction_bottom_at": "zone-boundary point k = (0.5, 0.5, −0.5)", "distance_to_the_next_conduction_band_eV": 0.01, "hole_mass_mₑ": 0.49, "hole_masses_by_direction_mₑ": {"along b": 0.46, "at 11° from [101]": 0.49, "at 11° from [10−1]": 0.51}, "hole_density_of_states_mass_mₑ": 0.98, "effective_density_of_valence_states_at_300_K_per_cm3": 2.4e+19, "valence_top_at": "Γ", "distance_to_the_next_valence_band_eV": 0.0}, "ground_state": {"method": "r²SCAN", "program": "our DFT code", "energy_above_hull_meV_per_atom": 16, "magnetic_order_without_4f_moments": "none"}, "notes_on_the_results": {"notes": ["The conduction band comes within 0.02 eV of its bottom at Γ too.", "The gap of these bands, 0.31 eV, is well under HSE06's, 0.79, so a light band's mass is probably too light.", "The remaining notes are on the crystal's structure and ground state.", "In r²SCAN, a gap as narrow as this crystal's is often half the real one, or less."], "on_the_method": {"known_error": "These bands' gap is far from HSE06's, which our tests don't cover, and a light band's mass can then be off by a factor of two or more."}}, "run_times": {"this_property": ["Our DFT code, r²SCAN single point with band energies (8 atoms, 225 k-points, bands at 126 k-points): 22 s on 4 vCPUs (Intel Xeon).", "Our DFT code, r²SCAN single point with band energies, 4 runs (8 atoms, 225 k-points): from 4 s (bands at 279 k-points) to 8 s (bands at 320 k-points) on 16 vCPUs, summing to 26 s.", "BoltzTraP2, band interpolation and Boltzmann transport (8 atoms, 7 bands, 632 irreducible k-points): 9 s on 4 vCPUs (AMD EPYC).", "Together these used 9.0 vCPU-minutes."]}}